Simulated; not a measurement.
{"material": "amorphous SiO₂/largely crystalline HfO₂ with an oxide layer of 75% Lu and 25% Ba", "family": "dipole layers between amorphous silica and largely crystalline hafnia", "design": {"dopant": "Lu", "codopant": "Ba", "share": 25}, "added_cations_1e14_per_cm2": {"Ba": 1.81, "Lu": 5.44}, "method": "Learned potentials made this structure. NEP89 quenched the two films, and PET-MAD relaxed them, and then, with every mass set to 25 u, melted the middle of the stack at 5000 K, held it at 3200 K for 4.5 ps, cooled it to 1400 K in 9 ps and then to 100 K, and relaxed it. r²SCAN at 500 eV (PAW, Γ point, dipole correction) then relaxed it for up to 12 steps, towards 0.12 eV/Å. Atoms tagged 0 stayed where the potentials put them, and those tagged 2 moved as one body. The undoped stacks' and crystalline oxides' values were calculated beforehand in the DFT code, with the same PAW files. A threshold shift is the vacuum step of a blank, which is the same stack with a layer of HfO₂, less this stack's.", "check_against_measurements": "This method missed its check: for six elements, differences between mean shifts were 0.32 V off, where 0.25 was allowed and predicting no change gives 0.44. That supports a large change's direction, and not its size. The other quantities are unchecked. No measured shift was compared for Ba. No measured shift was compared for Lu.", "limits": "There is no silicon channel, gate metal or fixed charge, and the layer was put at the interface by hand. The potentials have no explicit long-range electrostatics. PET-MAD's energies favour large dipoles more than r²SCAN's do, so it probably exaggerates differences between layers. The slab's free faces can set its gap. The melt's height is fixed by an assumed volume for each oxide, which the added thickness mostly repeats.", "note": "This is one small glass. Its step scatters from glass to glass by 0.6 to 1.2 V, depending on the layer, so only the mean of many is a prediction. A state's shares are as the DFT code divides it among the atoms, and another division would give other shares.", "zero_of_the_shifts": "The blank only adds HfO₂ to HfO₂, which should shift nothing, yet its vacuum step lies 0.26 ± 0.05 V from that of the stack with no layer, for an unknown cause. So the zero of these shifts is unsure by about that much, and those from the blank were mostly more negative than the measured ones.", "threshold_shift_of_all_cells_V": {"mean": -0.548, "standard_error": 0.073, "cells": 128, "mean_from_the_stack_with_no_layer": -0.284}, "r2SCAN": {"vacuum_step_hafnia_less_silica_eV": -0.769, "slab_gap_eV": 4.462, "highest_filled_state_shares": {"Si": 0.01, "O": 0.85, "Hf": 0.02, "Ba": 0.0, "Lu": 0.12}, "lowest_empty_state_shares": {"Si": 0.03, "O": 0.49, "Hf": 0.41, "Ba": 0.03, "Lu": 0.04}, "threshold_shift_V": -1.026, "largest_force_left_eV_per_angstrom": 0.118, "dopants": {"Ba": {"effective_coordination_number": 5.87, "oxygen_bond_angstrom": 2.687, "share_of_its_oxygens_on_Si": 0.62, "share_of_its_oxygens_on_Hf": 0.46}, "Lu": {"effective_coordination_number": 5.24, "oxygen_bond_angstrom": 2.19, "share_of_its_oxygens_on_Si": 0.48, "share_of_its_oxygens_on_Hf": 0.48}}, "Si_O_Si_bridges": 40, "oxygens_on_one_Si": 16, "O_O_bonds": 0}, "structure_from_the_learned_potentials": {"cell_angstrom": [10.5, 10.5, 29.0], "elements": "Si O O Si O O Si O O O O O O O O O O O Si Si O Si O O O O Si Si O O Si O O Si Si O Si O Si Si O O O O Si Si O O O O O O O Si Si O O O Si Si Si O O Si O O O Si O O O Si O O O O Hf O O O O Hf O O O O Hf O O O O O O Hf O Hf O O Hf O O O O Hf Hf Hf Hf Hf O Hf Hf Hf Hf O Hf Hf Hf O Hf O O O O Hf O Hf O O O O O O O O O O Hf O O Hf O Hf O O Ba O O O Lu O Lu O Lu O O O Lu Lu Ba O O Lu O", "tags": "0010011010001101100100001001101110110010011110000110110111001001011101011112112111121122221212222122122211212111212211221112211122121222112221121111111111111111111", "positions_angstrom": [[9.808, 4.388, 6.134], [6.827, 3.411, 7.928], [9.84, 6.488, 12.162], [0.954, 9.727, 6.582], [6.502, 7.398, 5.586], [3.601, 4.955, 10.799], [3.023, 4.494, 9.324], [2.878, 5.903, 8.49], [8.392, 7.609, 9.976], [0.759, 0.532, 5.596], [5.803, 4.938, 6.138], [9.678, 7.114, 7.589], [5.578, 6.073, 12.338], [7.993, 0.952, 14.14], [9.866, 4.404, 7.749], [2.674, 8.099, 9.269], [1.041, 5.468, 14.886], [4.779, 7.23, 7.423], [6.358, 0.833, 6.57], [9.219, 2.116, 10.845], [8.28, 4.0, 5.74], [10.03, 7.358, 6.026], [0.396, 3.266, 5.641], [7.738, 0.859, 7.468], [6.148, 4.46, 10.304], [0.888, 8.255, 5.9], [6.811, 3.658, 6.331], [9.466, 7.82, 11.367], [1.59, 3.712, 12.405], [4.859, 0.7, 7.286], [0.139, 4.464, 9.206], [5.041, 6.922, 9.934], [5.638, 1.889, 13.558], [3.263, 0.778, 7.72], [5.789, 3.301, 9.202], [3.683, 2.324, 11.514], [3.914, 7.117, 8.766], [10.159, 9.804, 7.604], [7.242, 2.155, 13.316], [6.037, 6.415, 6.781], [4.265, 3.652, 8.747], [10.186, 3.292, 14.044], [5.674, 1.786, 9.842], [1.609, 3.724, 9.213], [4.876, 6.176, 13.826], [0.844, 1.93, 6.446], [7.196, 6.24, 7.939], [6.655, 10.052, 5.588], [10.175, 5.834, 5.46], [10.376, 1.693, 11.885], [0.58, 5.966, 9.76], [2.39, 1.992, 7.009], [0.237, 8.433, 10.49], [4.215, 1.211, 10.56], [7.415, 8.677, 5.983], [8.784, 8.897, 12.372], [9.634, 3.548, 10.164], [3.226, 0.909, 9.302], [9.21, 0.554, 8.115], [8.287, 7.394, 8.358], [0.694, 2.517, 13.009], [6.299, 2.237, 5.725], [8.869, 8.301, 5.338], [1.478, 7.408, 10.224], [10.222, 1.77, 7.646], [7.496, 3.598, 14.003], [7.827, 2.114, 11.747], [5.114, 5.584, 10.895], [7.6, 8.695, 7.625], [9.009, 0.868, 9.734], [2.43, 9.941, 7.25], [0.174, 4.19, 15.316], [9.725, 5.286, 19.905], [2.693, 1.602, 18.04], [6.256, 3.269, 16.588], [6.218, 8.997, 23.65], [7.303, 4.623, 15.636], [5.156, 0.665, 17.721], [2.72, 9.0, 23.652], [2.702, 6.066, 19.915], [1.135, 8.237, 18.116], [7.886, 9.499, 14.38], [3.659, 10.48, 15.103], [4.465, 6.594, 21.648], [6.087, 6.006, 14.93], [6.125, 5.383, 20.031], [4.463, 2.596, 23.224], [9.716, 6.558, 23.609], [0.967, 9.319, 21.839], [2.717, 3.745, 23.662], [6.505, 7.74, 19.086], [6.214, 1.304, 23.595], [3.578, 2.675, 15.75], [2.717, 10.434, 22.119], [0.959, 1.348, 21.639], [6.219, 10.435, 22.122], [4.463, 1.344, 21.638], [4.477, 10.31, 11.325], [9.718, 10.438, 22.125], [9.718, 9.002, 23.657], [7.732, 5.114, 17.976], [4.468, 9.317, 21.833], [7.967, 1.348, 21.643], [4.468, 7.85, 23.229], [1.08, 1.145, 19.323], [7.936, 1.042, 19.509], [0.964, 2.596, 23.229], [0.838, 6.744, 19.385], [6.212, 3.745, 23.652], [6.032, 9.377, 17.893], [7.94, 6.473, 19.52], [9.898, 4.05, 18.166], [7.97, 7.851, 23.229], [6.106, 10.438, 19.959], [6.215, 5.185, 22.128], [2.716, 5.186, 22.134], [4.54, 6.762, 19.376], [1.017, 5.457, 17.884], [0.968, 7.852, 23.234], [9.715, 1.306, 23.6], [6.311, 9.235, 13.218], [2.742, 0.209, 20.068], [0.923, 3.119, 19.157], [9.717, 5.188, 22.135], [7.97, 6.596, 21.647], [9.844, 9.245, 17.637], [0.829, 3.215, 16.458], [4.124, 3.289, 19.202], [7.968, 4.07, 21.842], [7.971, 9.319, 21.837], [6.403, 2.415, 19.559], [2.717, 6.557, 23.605], [6.463, 9.624, 15.916], [2.713, 1.303, 23.59], [0.966, 4.072, 21.847], [6.22, 6.555, 23.6], [5.923, 3.989, 18.504], [9.802, 0.193, 19.982], [4.462, 4.068, 21.837], [7.965, 2.599, 23.229], [9.714, 3.747, 23.661], [4.399, 1.321, 19.464], [0.494, 0.366, 17.479], [0.963, 6.599, 21.651], [2.684, 7.262, 16.265], [4.458, 5.439, 17.854], [3.757, 5.027, 13.901], [4.261, 8.305, 18.144], [1.199, 5.728, 12.769], [7.999, 10.07, 18.112], [3.54, 2.989, 13.47], [2.191, 7.134, 11.631], [5.288, 1.306, 15.717], [9.312, 4.642, 16.106], [9.305, 8.894, 15.777], [1.707, 1.612, 13.868], [4.306, 9.508, 13.335], [2.046, 1.166, 15.987], [6.869, 9.759, 10.735], [8.865, 2.432, 18.45], [9.383, 7.731, 19.041], [2.632, 3.792, 17.78], [4.077, 7.565, 14.052]]}, "structure_after_r2SCAN": {"cell_angstrom": [10.5, 10.5, 29.0], "elements": "Si O O Si O O Si O O O O O O O O O O O Si Si O Si O O O O Si Si O O Si O O Si Si O Si O Si Si O O O O Si Si O O O O O O O Si Si O O O Si Si Si O O Si O O O Si O O O Si O O O O Hf O O O O Hf O O O O Hf O O O O O O Hf O Hf O O Hf O O O O Hf Hf Hf Hf Hf O Hf Hf Hf Hf O Hf Hf Hf O Hf O O O O Hf O Hf O O O O O O O O O O Hf O O Hf O Hf O O Ba O O O Lu O Lu O Lu O O O Lu Lu Ba O O Lu O", "tags": "0010011010001101100100001001101110110010011110000110110111001001011101011112112111121122221212222122122211212111212211221112211122121222112221121111111111111111111", "positions_angstrom": [[9.808, 4.388, 6.134], [6.827, 3.411, 7.928], [9.9, 6.506, 12.132], [0.954, 9.727, 6.582], [6.502, 7.398, 5.586], [3.581, 4.988, 10.796], [3.022, 4.491, 9.321], [2.878, 5.903, 8.49], [8.401, 7.572, 9.966], [0.759, 0.532, 5.596], [5.803, 4.938, 6.138], [9.678, 7.114, 7.589], [5.619, 6.068, 12.309], [7.884, 0.88, 14.067], [9.866, 4.404, 7.749], [2.689, 8.117, 9.245], [1.032, 5.271, 14.693], [4.779, 7.23, 7.423], [6.358, 0.833, 6.57], [9.235, 2.09, 10.786], [8.28, 4.0, 5.74], [10.03, 7.358, 6.026], [0.396, 3.266, 5.641], [7.738, 0.859, 7.468], [6.14, 4.448, 10.296], [0.888, 8.255, 5.9], [6.811, 3.658, 6.331], [9.479, 7.811, 11.325], [1.604, 3.631, 12.256], [4.859, 0.7, 7.286], [0.151, 4.464, 9.201], [5.044, 6.922, 9.927], [5.631, 1.921, 13.413], [3.263, 0.778, 7.72], [5.789, 3.296, 9.192], [3.742, 2.363, 11.412], [3.914, 7.117, 8.766], [10.159, 9.804, 7.604], [7.241, 2.14, 13.226], [6.037, 6.415, 6.781], [4.265, 3.652, 8.747], [10.171, 3.105, 13.847], [5.696, 1.763, 9.774], [1.613, 3.72, 9.171], [4.907, 6.103, 13.794], [0.844, 1.93, 6.446], [7.196, 6.24, 7.939], [6.655, 10.052, 5.588], [10.175, 5.834, 5.46], [10.442, 1.567, 11.708], [0.628, 5.957, 9.79], [2.39, 1.992, 7.009], [0.23, 8.45, 10.432], [4.239, 1.215, 10.494], [7.415, 8.677, 5.983], [8.771, 8.891, 12.299], [9.643, 3.543, 10.147], [3.191, 0.928, 9.287], [9.21, 0.554, 8.115], [8.287, 7.394, 8.358], [0.74, 2.404, 12.831], [6.299, 2.237, 5.725], [8.869, 8.301, 5.338], [1.496, 7.454, 10.215], [10.222, 1.77, 7.646], [7.547, 3.585, 13.861], [7.858, 2.078, 11.677], [5.117, 5.579, 10.883], [7.6, 8.695, 7.625], [8.989, 0.842, 9.704], [2.43, 9.941, 7.25], [0.153, 3.999, 15.118], [9.671, 5.056, 19.66], [2.65, 1.386, 17.837], [6.257, 3.066, 16.369], [6.168, 8.756, 23.397], [7.298, 4.517, 15.549], [5.09, 0.444, 17.497], [2.67, 8.759, 23.399], [2.655, 5.827, 19.667], [1.086, 8.053, 17.95], [7.819, 9.4, 14.232], [3.644, 10.353, 14.867], [4.414, 6.354, 21.395], [6.109, 5.943, 14.888], [6.084, 5.143, 19.788], [4.413, 2.356, 22.971], [9.666, 6.317, 23.356], [0.916, 9.078, 21.586], [2.666, 3.504, 23.408], [6.45, 7.518, 18.868], [6.164, 1.063, 23.342], [3.579, 2.51, 15.626], [2.667, 10.193, 21.866], [0.909, 1.108, 21.386], [6.168, 10.194, 21.869], [4.412, 1.103, 21.385], [4.492, 10.291, 11.191], [9.668, 10.198, 21.872], [9.668, 8.761, 23.404], [7.653, 4.935, 17.719], [4.417, 9.076, 21.58], [7.917, 1.107, 21.39], [4.418, 7.61, 22.976], [1.042, 0.918, 19.087], [7.885, 0.826, 19.266], [0.914, 2.356, 22.976], [0.782, 6.527, 19.161], [6.161, 3.504, 23.399], [5.961, 9.157, 17.695], [7.885, 6.258, 19.275], [9.896, 3.82, 17.957], [7.919, 7.61, 22.976], [6.048, 10.2, 19.713], [6.165, 4.944, 21.875], [2.665, 4.945, 21.881], [4.497, 6.523, 19.143], [0.99, 5.266, 17.653], [0.917, 7.612, 22.981], [9.664, 1.065, 23.346], [6.234, 9.172, 13.059], [2.687, -0.043, 19.823], [0.893, 2.893, 18.928], [9.666, 4.947, 21.882], [7.92, 6.356, 21.394], [9.783, 9.056, 17.45], [0.822, 3.006, 16.23], [4.085, 3.07, 18.985], [7.917, 3.83, 21.589], [7.921, 9.079, 21.583], [6.341, 2.176, 19.327], [2.667, 6.317, 23.352], [6.41, 9.462, 15.731], [2.662, 1.062, 23.337], [0.916, 3.831, 21.594], [6.17, 6.314, 23.346], [5.874, 3.752, 18.279], [9.756, -0.057, 19.716], [4.412, 3.827, 21.584], [7.915, 2.358, 22.976], [9.664, 3.507, 23.408], [4.336, 1.101, 19.232], [0.454, 0.159, 17.234], [0.912, 6.358, 21.398], [2.595, 7.072, 16.111], [4.413, 5.21, 17.616], [3.79, 4.95, 13.813], [4.198, 8.072, 17.936], [1.276, 5.658, 12.621], [7.934, 9.863, 17.883], [3.566, 2.911, 13.406], [2.222, 7.256, 11.634], [5.325, 1.111, 15.514], [9.319, 4.463, 15.93], [9.238, 8.73, 15.592], [1.756, 1.495, 13.673], [4.186, 9.336, 13.118], [2.025, 0.98, 15.796], [6.878, 9.756, 10.653], [8.804, 2.24, 18.229], [9.325, 7.502, 18.799], [2.629, 3.606, 17.545], [4.082, 7.464, 14.029]]}, "run_times": ["melt and quench of 2 cells with the learned potential PET-MAD, 64 runs (163 atoms): 1,997 to 6,034 s each on 4 vCPUs (AMD EPYC, Intel Xeon).", "r²SCAN relaxation, 128 runs (163 atoms): 150 to 2,032 s each on 16 vCPUs (AMD EPYC, Intel Xeon).", "HSE06 single point, 4 runs (163 atoms): 460 to 1,134 s each on 16 vCPUs (AMD EPYC, Intel Xeon)."]}